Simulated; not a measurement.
{"formula": "YAg2SbS4", "space_group": "P2/m", "property": "Seebeck coefficient against doping and temperature", "of": {"carriers": "holes"}, "method": {"name": "Boltzmann equation at a constant relaxation time, on r²SCAN's bands with spin–orbit coupling", "program": "The DFT code and BoltzTraP2 26.3.1", "known_error": "In our tests on 18 doped crystals with gaps under 1 eV in r²SCAN, it missed 76 measured coefficients by 24 μV/K in the median, and nine in ten by under 100."}, "notes": ["BoltzTraP2 interpolated the bands from 596 k-points that symmetry leaves distinct, and misses further points near the edges by about 1 meV.", "Each mass is that of one parabolic band with as many holes and the same conductivity or Seebeck coefficient. Those are of the holes alone, and count the undoped crystal's own among them.", "The values without an axis are for grains of all orientations side by side. In so low a symmetry the axes are the conductivity's principal ones, which are found anew at each doping and temperature.", "While one sign of carrier conducts, the coefficient depends on how the relaxation time changes with energy, and not on its length. The second set of values has scattering in proportion to the density of states, which in doped crystals missed measurements by more, nearly always falling short, and sometimes had the wrong sign.", "Doping only moves the Fermi level in the static crystal's bands, which is crude at 10²¹ per cm³. Phonon drag and polarons are left out, and whether the crystal can be so doped or so heated isn't calculated.", "The remaining notes are on the crystal's structure and ground state.", "r²SCAN puts Cu's and Ag's filled d levels too high, so such a compound's gap is typically 0.6 to 1.1 eV too narrow, and can close."], "caution": "Some of these results are doubtful; see the notes after them.", "structure": {"cell": {"a": 6.645, "b": 3.972, "c": 6.937, "beta": 110.98}, "sites": [["Ag", "1a", 0, 0, 0], ["Ag", "1f", 0, 0.5, 0.5], ["Y", "1e", 0.5, 0.5, 0], ["Sb", "1g", 0.5, 0, 0.5], ["S", "2m", 0.259, 0, 0.7496], ["S", "2n", 0.2531, 0.5, 0.2466]], "relaxed_in": "r²SCAN", "starting_structure": "a calculated one from the Alexandria database"}, "values": {"net_doping_per_cm3": [1e+18, 1e+19, 1e+20, 1e+21], "seebeck_coefficient_microvolt_per_K": {"300 K": [379, 198, 115, 46], "600 K": [471, 357, 208, 82], "900 K": [80, 362, 267, 107]}, "seebeck_coefficient_with_scattering_by_density_of_states_microvolt_per_K": {"300 K": [309, 128, -1, 31], "600 K": [354, 221, 66, 54], "900 K": [21, 225, 130, 68]}, "seebeck_coefficient_by_axis_microvolt_per_K": {"best conducting": {"300 K": [374, 191, 86, 44], "600 K": [478, 322, 173, 78], "900 K": [219, 368, 239, 103]}, "second": {"300 K": [388, 211, 188, 50], "600 K": [410, 444, 269, 89], "900 K": [-107, 326, 306, 115]}, "third": {"300 K": [402, 234, 152, 45], "600 K": [509, 401, 239, 80], "900 K": [114, 392, 284, 104]}}, "conductivity_over_relaxation_time_1e18_per_ohm_m_s": {"300 K": [0.11, 1.1, 9.5, 75], "600 K": [0.11, 0.96, 8.8, 72], "900 K": [0.53, 0.99, 8.1, 68]}, "conductivity_over_relaxation_time_by_axis_1e18_per_ohm_m_s": {"best conducting": {"300 K": [0.26, 2.5, 19, 98], "600 K": [0.21, 1.9, 15, 95], "900 K": [0.7, 1.6, 13, 91]}, "second": {"300 K": [0.045, 0.44, 5.0, 75], "600 K": [0.062, 0.5, 6.0, 72], "900 K": [0.58, 0.78, 6.5, 68]}, "third": {"300 K": [0.032, 0.32, 4.9, 52], "600 K": [0.056, 0.5, 5.3, 50], "900 K": [0.31, 0.6, 5.2, 46]}}, "undoped_seebeck_coefficient_microvolt_per_K": {"300 K": 51, "600 K": 27, "900 K": 7}, "undoped_seebeck_coefficient_with_scattering_by_density_of_states_microvolt_per_K": {"300 K": 139, "600 K": 28, "900 K": -29}, "undoped_seebeck_coefficient_by_axis_microvolt_per_K": {"best conducting": {"300 K": 506, "600 K": 267, "900 K": 161}, "second": {"300 K": -689, "600 K": -302, "900 K": -174}, "third": {"300 K": -97, "600 K": 34, "900 K": 40}}, "undoped_conductivity_over_relaxation_time_1e18_per_ohm_m_s": {"300 K": 0.00015, "600 K": 0.05, "900 K": 0.53}, "undoped_conductivity_over_relaxation_time_by_axis_1e18_per_ohm_m_s": {"best conducting": {"300 K": 0.00025, "600 K": 0.072, "900 K": 0.66}, "second": {"300 K": 0.00014, "600 K": 0.053, "900 K": 0.61}, "third": {"300 K": 7.1e-05, "600 K": 0.026, "900 K": 0.3}}, "undoped_carriers_of_each_sign_per_cm3": {"300 K": 710000000000000.0, "600 K": 2.6e+17, "900 K": 3e+18}, "fermi_level_below_the_valence_band_top_eV": {"300 K": [-0.04, 0.03, 0.15, 0.33], "600 K": [-0.16, -0.04, 0.1, 0.32], "900 K": [-0.23, -0.14, 0.04, 0.31]}, "conductivity_mass_in_electron_masses": {"300 K": [0.25, 0.26, 0.3, 0.38], "600 K": [0.29, 0.29, 0.32, 0.39], "900 K": [0.33, 0.33, 0.35, 0.41]}, "seebeck_mass_in_electron_masses": {"300 K": [0.41, 0.44, 0.92, 1.6], "600 K": [0.76, 0.8, 1.1, 1.4], "900 K": [1.1, 1.1, 1.2, 1.3]}, "highest_power_factor_over_relaxation_time_1e10_W_per_m_K2_s": {"300 K": 22, "600 K": 59, "900 K": 89}, "doping_at_that_power_factor_per_cm3": {"300 K": 4e+20, "600 K": 5e+20, "900 K": 5e+20}, "seebeck_coefficient_at_that_power_factor_microvolt_per_K": {"300 K": 82, "600 K": 125, "900 K": 153}, "with_a_coefficient_of_at_least_100_microvolt_per_K": {"highest_power_factor_over_relaxation_time_1e10_W_per_m_K2_s": {"300 K": 20}, "doping_at_that_power_factor_per_cm3": {"300 K": 2e+20}, "seebeck_coefficient_at_that_power_factor_microvolt_per_K": {"300 K": 101}}, "gap_of_these_bands_eV": 0.47}, "ground_state": {"method": "r²SCAN", "program": "dft", "energy_above_hull_meV_per_atom": 53, "magnetic_order": "none"}, "notes_on_the_results": {"notes": ["The undoped crystal's own electrons and holes change the coefficient by 10 μV/K or more up to 10¹⁸ per cm³ at 600 K and up to 10¹⁹ at 900 K, and the second set's often at heavier doping and lower temperature too. Those values hang on the gap, and on giving electrons and holes the same relaxation time. r²SCAN usually makes a gap too narrow. HSE06 gives these bands a gap of 0.79 eV.", "The bands have a gap of 0.47 eV, against a gap of 0.50 eV without spin–orbit coupling.", "Within 0.3 eV of their top, the valence bands have maxima at the zone-boundary point k = (0, 0.5, 0) (one valley), at a point near k = (0.25, 0.2, 0.25) (4 valleys, 0.15 eV lower) and at the zone-boundary point k = (0.5, 0, −0.5) (one valley, 0.30 eV lower). Here k is in the reciprocal axes of the conventional cell. Valleys with a barrier of under 15 meV between them count as one.", "The undoped values hang on the gap, and the coefficient above all on the assumption that electrons and holes have the same relaxation time. At 900 K the two sets disagree even in its sign, so the bands alone don't settle it. At 300 K they hold only for a perfect crystal, since a real one's defects can outnumber so few carriers.", "The highest power factor is sought among the dopings of 10¹⁷ to 10²¹ per cm³ that give the coefficient the carriers' own sign, and leave the Fermi level within 0.5 eV of the gap. At 300 K its coefficient is under 100 μV/K in size, so the carriers' own conduction of heat would leave a poor thermoelectric."]}, "run_times": {"this_property": ["r²SCAN+SOC single point with band energies, 3 runs (8 atoms, 120 k-points): from 25 s (bands at 72 k-points) to 60 s (bands at 300 k-points) on 16 vCPUs, summing to 1.9 min.", "BoltzTraP2, band interpolation and Boltzmann transport (8 atoms, 5 bands, 596 irreducible k-points): 8 s on 4 vCPUs (AMD EPYC).", "BoltzTraP2, band interpolation and search for valleys (8 atoms, 5 bands, 596 irreducible k-points): 6 s on 4 vCPUs (AMD EPYC).", "Together these used 31 vCPU-minutes."]}}